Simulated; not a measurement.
{"formula": "MgFeAl9", "space_group": "P6_3/mmc", "property": "magnetocrystalline anisotropy and orbital moments", "method": {"name": "r²SCAN with spin–orbit coupling, in the projected form, by second variation, summed by tetrahedra", "program": "dft", "known_error": "On 20 ferromagnetic metals in our tests, given their measured structures and orders, it had the measured easy direction for 16 and the anisotropy constant within a factor of two for 10, but another order can reverse its sign. r²SCAN has no unique form for spins that can tilt. On 60 random magnets with small cells, in the DFT code but with smearing, older PAW data and coarser k-meshes, the spin–orbit part in its multicollinear form, which we trust less, differed from the projected form's by a median of 21%, and had the other sign for 6. In the projected form, second variation came within 10% of self-consistent runs for 56 of the 58 of those that had both."}, "notes": ["In the calculated order, spins are opposed in all of the Fe–Fe pairs at 5.84 Å and in none at 7.41 Å. The real crystal's pattern can be another.", "The anisotropy is for 0 K, and includes the dipolar energy. We haven't tested the orbital moments against measurements.", "The remaining notes are on the crystal's structure and ground state.", "r²SCAN puts the magnetic metals Cr, Fe and Co too low in energy beside many of their compounds, so one that has been made can seem unstable, most of all where that element is among its competing phases.", "r²SCAN can give a metal moments that are too large, or that the real one lacks, and can choose the wrong order."], "values": {"anisotropy_constant_MJ_per_m3": -0.023, "anisotropy_energy_meV_per_magnetic_atom": -0.027, "easy_plane_at_right_angles_to": "c", "direction_is_clear_of_the_k_point_error": false, "orbital_moments_μB": {"spins along c": {"Fe": 0.026}, "spins along a": {"Fe": 0.022}}}, "structure": {"cell": {"a": 7.409, "c": 7.943}, "sites": [["Mg", "2b", 0, 0, 0.25], ["Fe", "2c", "1/3", "2/3", 0.25], ["Al", "6h", 0.5267, 0.0534, 0.25], ["Al", "12k", 0.2061, 0.4122, 0.0293]], "relaxed_in": "r²SCAN", "starting_structure": "a guess, made by putting other elements into a known structure and scaling its cell"}, "ground_state": {"method": "r²SCAN", "program": "dft", "energy_above_hull_meV_per_atom": 90, "magnetic_order": "antiferromagnetic"}, "notes_on_the_results": {"notes": ["Spin–orbit coupling is added to the collinear state by second variation. In r²SCAN the spin moments within atomic spheres are Fe ±0.72 μB.", "The spins come out lying in the plane at right angles to c. Along c they cost 0.0270 meV per magnetic atom more, so K = −0.0229 MJ/m³, to within about 0.0320 from the k-points and how they are summed. K is too near its error, so which direction is easier isn't settled.", "In meV per magnetic atom, the energy along a less that along c is made of −0.0309 from spin–orbit coupling in second variation with smearing, +0.0042 from removing the smearing and −0.0003 from the dipolar fields between the atoms (without a sample's shape). Half the change in each element's spin–orbit energy is Mg −0.0001, Fe −0.0283, Al −0.0019. That splits what two elements cause together equally between them, and would add up to the first part if second order were exact.", "Orbital moments are means over a site's atoms, projected on orthogonalised (Löwdin) atomic orbitals, in second variation, and positive where parallel to the atom's spin.", "The dipolar part is summed over the spin density of the run without spin–orbit coupling. It leaves out each atom's field on itself, taking an atom to be all the points that lie nearest to it. With touching spheres as the atoms, it would be −0.0004 meV per magnetic atom, in place of −0.0003.", "In its projected form, r²SCAN sees the spin density only along the direction that is being tested, so a tilt of the spins away from that direction has no exchange field.", "The finest k-mesh has 3,375 points. The directions' energies are summed on it by tetrahedra, which have no smearing but converge more slowly with the k-mesh. The density, the spin and orbital moments and the elements' shares have a Gaussian smearing of 0.1 eV. The PAW data and the cutoff, of 561 eV, are the defaults of the DFT code."]}, "run_times": {"this_property": ["r²SCAN single point (22 atoms, 5×5×5 k-mesh, spin-polarised): 1.9 min on 4 vCPUs (Intel Xeon).", "NumPy and SciPy, dipolar sum over the spin density: 28 s on 4 vCPUs (Intel Xeon).", "r²SCAN single point with force-theorem magnetic anisotropy, continued from the converged state, 2 runs (22 atoms, 5×5×5 k-mesh, spin-polarised): 5.8 min (10×10×10 k-mesh for the non-self-consistent bands) and 14 min (15×15×15 k-mesh for the non-self-consistent bands) on 4 vCPUs (Intel Xeon).", "Together these used 87 vCPU-minutes."]}}